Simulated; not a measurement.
{"formula": "Ag2Ni2O5", "space_group": "Fmmm", "property": "magnetocrystalline anisotropy and orbital moments", "method": {"name": "r²SCAN with spin–orbit coupling, by second variation with a local stand-in for r²SCAN's exchange–correlation kernel in the spins' response", "program": "dft", "known_error": "On 20 ferromagnetic metals in our tests, given their measured structures and orders, it had the measured easy direction for 15 and the anisotropy constant within a factor of two for 10, but another order can reverse its sign."}, "notes": ["The finest k-mesh has 2,400 points, with 115 empty bands and a smearing of 0.1 eV.", "An element's sites are numbered as they come in the structure.", "The remaining notes are on the crystal's structure and ground state.", "r²SCAN+U can choose the wrong magnetic order, or give one to a crystal that really has none."], "caution": "The crystal's structure or ground state is in some doubt; see the notes after the results.", "values": {"anisotropy_constant_MJ_per_m3": null}, "structure": {"cell": {"a": 5.429, "b": 6.994, "c": 10.455}, "sites": [["Ag", "8i", 0, 0, 0.2268], ["Ni", "8e", 0.25, 0.25, 0], ["O", "4a", 0, 0, 0], ["O", "16m", 0, 0.2077, 0.3755]], "relaxed_in": "r²SCAN+U (U = 2.4 eV on Ni)", "starting_structure": "a calculated one from the Alexandria database"}, "ground_state": {"method": "r²SCAN+U", "program": "dft", "energy_above_hull_meV_per_atom": 229, "magnetic_order": "antiferromagnetic"}, "notes_on_the_results": {"notes": ["None of the figures below is given as a value, since it is an oxide or a halide that comes out as a metal, which is often false and then spoils the anisotropy.", "Spin–orbit coupling is added to the collinear state by second variation. In r²SCAN the spin moments within atomic spheres are Ni ±0.83 μB. This calculation leaves out the U, so its moments and gap differ from the ground state's.", "The easiest direction comes out as a. Spins along b cost 0.113 meV per magnetic atom more, and along c, the hardest, 0.206. The barrier between the first two is K = 0.364 MJ/m³, to within about 0.229 from the k-points and their smearing.", "Orbital moments within atomic spheres, in second variation, with the spins along a and then along b, and positive where parallel to the atom's spin: Ni 0.038 and 0.022; O2 −0.003 and −0.002 μB.", "In the calculated order, spins are parallel out to 2.71 Å, and opposed in all of the Ni–Ni pairs at 3.50 Å and in all at 4.43 Å. The real crystal's pattern can be another.", "The remaining notes are on the crystal's structure and ground state.", "Against the structure on which the magnetic orders were first compared, the lowest one's relaxation strains the crystal by up to 1.2%.", "The crystal comes out as a metal with its U, which suits insulators: a U favours moments, and an order of charges or orbitals that would open a gap can be missed."]}, "run_times": {"this_property": ["r²SCAN single point with force-theorem magnetic anisotropy, 4 runs (18 atoms, 300 k-points, spin-polarised): from 34 s to 3.4 min (2,400-point k-mesh for the non-self-consistent bands) on 16 vCPUs (AMD EPYC), summing to 7.7 min.", "pymatgen, Ewald sums of magnetic dipoles: 1 s on 4 vCPUs (Intel Xeon).", "Together these used 2.0 vCPU-hours."]}}